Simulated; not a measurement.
{"formula": "V6O11F", "space_group": "P1", "property": "orbital make-up of the electronic states", "method": {"name": "r²SCAN+U (U = 1 eV on V), with Löwdin's projections of the states", "program": "our DFT code", "known_error": "In our tests on eleven compounds of Cr to Ni, VASP's U, which acts on other orbitals than our DFT code's, gave the d states 1 to 9 points more of the valence edge, in one made the lowest empty state another band's, and moved the d states' centre up by up to 0.4 eV and the anion's p down by up to 0.6 in the five where those were compared, while another choice of orbitals often changes a share by 10 to 60% of itself."}, "notes": ["Our DFT code projects the states on free atoms' orbitals, made orthogonal by Löwdin's method, and our own script averages over energy, so counts and shares are approximate.", "A shell's centre is the mean energy of the middle 80% of its filled states, over all its element's atoms, and its marks are the means around their 10% and 90% points. Its count includes its share of the bonds, so a formally empty shell has one too.", "What a shell has below the lowest energy that is counted, as in the 2s bands of N, O and F, is left out, so its count can be short.", "Energies are from the valence-band top, and states are counted down to −12 eV. A shell may have gaps between its marks, so its centre is a mean and needn't be a level. Weight in a distant band can pull a mark far out, and the centre too.", "The U lowers the filled states of the shell that it acts on and raises the empty ones, so these figures depend on its size.", "The shares of the highest filled and the lowest empty state are means over any states that are degenerate with them. Those within 0.3 eV can differ, since a flatter band nearby can outweigh that state.", "The rest of the states lies in shells that aren't named, such as most elements' outer s, or in no orbital, as between the atoms. Most metals' empty p shells aren't projected on, so their neighbours' counts and shares take in part of that weight.", "The remaining notes are on the crystal's structure and ground state.", "In our tests on oxides, the gap in r²SCAN with a U missed measured ones by 0.5 eV on average, and was about as often too wide as too narrow.", "r²SCAN+U can choose the wrong magnetic order, or give one to a crystal that really has none."], "caution": "The crystal's structure or ground state is in some doubt; see the notes after the results.", "structure": {"cell": {"a": 4.498, "b": 5.392, "c": 7.488, "alpha": 86.65, "beta": 88.87, "gamma": 88.62}, "sites": [["V", "1a", 0, 0, 0], ["V", "1a", 0.0399, 0.6942, 0.3515], ["V", "1a", 0.0587, 0.3705, 0.6888], ["V", "1a", 0.5145, 0.191, 0.3235], ["V", "1a", 0.5199, 0.8444, 0.6759], ["V", "1a", 0.5252, 0.5064, 0.025], ["O", "1a", 0.2267, 0.7171, 0.1027], ["O", "1a", 0.2293, 0.3707, 0.448], ["O", "1a", 0.2124, 0.0518, 0.7769], ["O", "1a", 0.317, 0.2164, 0.1085], ["O", "1a", 0.3196, 0.8753, 0.4381], ["O", "1a", 0.3254, 0.5494, 0.7788], ["O", "1a", 0.7247, 0.8179, 0.9143], ["O", "1a", 0.7273, 0.4779, 0.2417], ["O", "1a", 0.8167, 0.9783, 0.2506], ["O", "1a", 0.8283, 0.6403, 0.5734], ["O", "1a", 0.8161, 0.3203, 0.9043], ["F", "1a", 0.7237, 0.1499, 0.5741]], "relaxed_in": "r²SCAN+U (U = 1 eV on V)", "starting_structure": "a calculated one from the Alexandria database"}, "values": {"filled_shells": {"V 3d": {"electrons_per_atom": 2.9, "centre_eV": -3.61, "lower_mark_eV": -6.5, "upper_mark_eV": -0.6}, "O 2p": {"electrons_per_atom": 4.9, "centre_eV": -4.28, "lower_mark_eV": -6.4, "upper_mark_eV": -2.3}, "F 2p": {"electrons_per_atom": 5.6, "centre_eV": -6.14, "lower_mark_eV": -7.3, "upper_mark_eV": -4.0}}, "shares_within_0.3_eV_of_the_valence_band_top_percent": {"V 3d": 84, "O 2p": 14, "F 2p": 1, "the rest": 1}, "shares_within_0.3_eV_of_the_conduction_band_bottom_percent": {"V 3d": 87, "O 2p": 11, "the rest": 1}, "shares_of_the_highest_filled_state_percent": {"V 3d": 80, "O 2p": 18, "F 2p": 1, "the rest": 2}, "shares_of_the_lowest_empty_state_percent": {"V 3d": 89, "O 2p": 10, "the rest": 1}}, "ground_state": {"method": "r²SCAN+U", "program": "our DFT code", "energy_above_hull_meV_per_atom": 7, "magnetic_order": "antiferromagnetic", "kind_of_order_is_decided_in_this_method": false}, "notes_on_the_results": {"notes": ["The remaining notes are on the crystal's structure and ground state.", "The electrons with a U may settle in several states, and this is the lowest that a search found in this cell."]}, "run_times": {"this_property": ["Our DFT code, r²SCAN+U single point with density of states (36 atoms, 126 k-points, 572-point k-mesh for the density of states, spin-polarised): 5.0 min on 16 vCPUs (AMD EPYC)."]}}